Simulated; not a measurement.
{"formula": "CsCoPuCl6", "space_group": "C2", "property": "electric field gradients and quadrupole couplings", "method": {"name": "r²SCAN+U (U = 2.3 eV on Co and 1 eV on Pu)", "program": "our DFT code", "known_error": "In our tests on 74 crystals, none a known magnet or with a U, 83 quadrupole couplings lay typically 10% from the measured ones, but small ones can be far off, and in four salts with nearly degenerate d orbitals Fe's Mössbauer splittings were mostly 1.6 to 3 times too large."}, "notes": ["The gradients are for atoms at rest. Vzz is the tensor's principal value of largest size. A coupling is the size of eQVzz/h, for the isotope's tabulated quadrupole moment Q (Stone, IAEA, INDC(NDS)-0833, 2021). A site's number counts its element's sites in the structure's order.", "Spin–orbit coupling is left out, which can move the gradients at and beside Pu. In our tests it moved some heavy elements' by next to nothing, and Bi's in Bi₂Se₃ by over half.", "The gradients are those of the magnetic state, whose order, uneven filling of the orbitals or slight distortion can give a site a gradient or an asymmetry that the structure's symmetry forbids. Where it makes a site's atoms differ, the largest is given. An NQR line leaves out the hyperfine field of that order, which would split it.", "The remaining notes are on the crystal's structure and ground state.", "The crystal's structure is within 0.1 Å of space group P312.", "In our tests on five chlorides and bromides, the gap in r²SCAN with a U was up to 1.5 eV too narrow.", "With spin–orbit coupling a gap in r²SCAN+U is usually too narrow, so it needn't be nearer the real one than the gap without.", "r²SCAN+U can choose the wrong magnetic order, or give one to a crystal that really has none.", "With a U, an order of the d orbitals can distort a crystal far more than it really does."], "caution": "Some of these results are doubtful; see the notes after them.", "structure": {"cell": {"a": 6.772, "b": 11.832, "c": 7.763, "beta": 90.22}, "sites": [["Cs", "2a", 0, 0, 0], ["Co", "2b", 0, 0.3341, 0.5], ["Pu", "2b", 0, 0.6654, 0.5], ["Cl", "4c", 0.1263, 0.4864, 0.3095], ["Cl", "4c", 0.1593, 0.193, 0.3111], ["Cl", "4c", 0.2023, 0.8234, 0.3141]], "relaxed_in": "r²SCAN+U (U = 2.3 eV on Co and 1 eV on Pu)", "starting_structure": "a calculated one from the Alexandria database"}, "values": {"sites": {"Cs": {"Vzz_1e21_V_per_m2": -5.52, "asymmetry": 0.09, "isotope": "133Cs", "quadrupole_coupling_size_MHz": 0.458, "highest_NQR_line_MHz": 0.098}, "Co": {"Vzz_1e21_V_per_m2": 7.86, "asymmetry": 0.13, "isotope": "59Co", "quadrupole_coupling_size_MHz": 79.8, "highest_NQR_line_MHz": 17.1}, "Pu": {"Vzz_1e21_V_per_m2": null}, "Cl1": {"Vzz_1e21_V_per_m2": -5.55, "asymmetry": 0.93, "Vzz_axis": "at 89° to its shortest bond (to Co)", "isotope": "35Cl", "quadrupole_coupling_size_MHz": 11.0, "highest_NQR_line_MHz": 6.22}, "Cl2": {"Vzz_1e21_V_per_m2": 5.5, "asymmetry": 0.89, "Vzz_axis": "towards a neighbouring Co", "isotope": "35Cl", "quadrupole_coupling_size_MHz": 10.9, "highest_NQR_line_MHz": 6.11}, "Cl3": {"Vzz_1e21_V_per_m2": -5.75, "asymmetry": 0.85, "Vzz_axis": "at 87° to its shortest bond (to Co)", "isotope": "35Cl", "quadrupole_coupling_size_MHz": 11.4, "highest_NQR_line_MHz": 6.33}}}, "ground_state": {"method": "r²SCAN+U", "program": "our DFT code", "energy_above_hull_meV_per_atom": 38, "magnetic_order": "ferrimagnetic", "kind_of_order_is_decided_in_this_method": false}, "repeats": [{"of": "a calculation of field gradients", "report": ["Where the record gives no value, any figure that this repeat has for it isn't a value either.", "Electric field gradients at Cl, by VASP in r²SCAN+U, for the crystal at rest. Vzz is the tensor's principal value of largest size, in 10²¹ V/m², and η its asymmetry. C_Q is the size of eQVzz/h, for ³⁵Cl, which has spin 3/2 and Q = −81.7 mb. Every atom is held where it was in our DFT code's calculation of the field gradients.", "Cl1: Vzz = −5.29 at 86° to its shortest bond (to Co) and η = 0.89, so ³⁵Cl has C_Q = 10.5 MHz and its NQR line at 5.88 MHz.", "Cl2: Vzz = +5.26 towards a neighbouring Co and η = 0.89, so ³⁵Cl has C_Q = 10.4 MHz and its NQR line at 5.85 MHz.", "Cl3: Vzz = −5.46 at 85° to its shortest bond (to Co) and η = 0.84, so ³⁵Cl has C_Q = 10.8 MHz and its NQR line at 5.99 MHz.", "Of these sites Cl3 counts, since its gradient is the largest.", "Vzz at other sites: Cs −5.77, Co +7.25, Pu +13.4. Vzz at Pu is unsure, since the f shell may be partly filled, and this calculation can't be relied on for which of its orbitals are filled.", "Spin–orbit coupling is left out, which can move the gradients at and beside Pu.", "VASP can't search for the lowest filling of the d and f orbitals, so it was started from the one that our DFT code found, and kept that.", "In our tests in r²SCAN, gradients of over 10²¹ V/m² differed between the two codes by 2.5% in the median, and by 14% or more at one site in ten.", "The number of sites follows from the structure, which the repeat holds, so it isn't checked."], "run_times": {"this_calculation": ["Our DFT code, r²SCAN+U single point, 4 runs (9 atoms, spin-polarised): from 31 s (3×3×3 k-mesh, light settings) to 80 s (36 k-points) on 4 vCPUs (Intel Xeon), summing to 3.7 min.", "Our DFT code, r²SCAN+U single point (9 atoms, 144 k-points, spin-polarised): 59 s on 16 vCPUs (Intel Xeon).", "Our DFT code, r²SCAN+U search for the lowest filling of the orbitals, 2 runs (9 atoms, 12 k-points, spin-polarised, light settings): 24 to 85 s each on 4 vCPUs (Intel Xeon)."]}}], "notes_on_the_results": {"notes": ["In 10²¹ V/m², Vzz comes out as +13.8 (asymmetry 0.24) at Pu. That isn't given as a value, since the f shell may be partly filled, and this calculation can't be relied on for which of its orbitals are filled.", "By Löwdin's projections, Cl1's p orbital along the axis of Vzz holds 1.88 electrons, and the two across it 1.80 each on average; Cl2's p orbital along the axis of Vzz holds 1.80 electrons, and the two across it 1.85 each on average; Cl3's p orbital along the axis of Vzz holds 1.89 electrons, and the two across it 1.80 each on average. These counts move charge from anions to cations, so they compare only between sites with like neighbours, and to about 0.03 electron. In our tests an imbalance of under 0.2 electron followed the gradient poorly.", "Where the asymmetry is near 1, Vzz's sign and axis say little.", "The remaining notes are on the crystal's structure and ground state.", "The crystal's relaxation began in space group P312 with 9 atoms in the primitive cell, and didn't keep that symmetry.", "The ground state's moments on plutonium are the spins alone, without the orbital moments that spin–orbit coupling brings. The real moments on plutonium, and their order, may be quite different, or they may vanish.", "The magnetic order is undecided, since the lowest states are too close to rank with confidence.", "The electrons with a U may settle in several states, and this is the lowest that a search found in this cell."]}, "run_times": {"this_property": ["Our DFT code, r²SCAN+U single point with electric field gradients (9 atoms, 144 k-points, spin-polarised): 62 s on 16 vCPUs (Intel Xeon).", "Our DFT code, r²SCAN+U single point (9 atoms, 144 k-points, spin-polarised): 46 s on 16 vCPUs (Intel Xeon).", "Together these used 29 vCPU-minutes."]}}